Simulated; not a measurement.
{"formula": "LaMnTeO6", "space_group": "C2/c", "property": "refractive index and optical absorption", "method": {"name": "r²SCAN+U by independent particles, moved to HSE06's gap, without excitons, local fields, phonons or spin–orbit coupling", "program": "dft", "known_error": "We have no test on magnets, and in our tests on 54 other crystals with direct gaps over 1.2 eV, it missed the refractive index measured below the gap by 3% on average."}, "notes": ["The onsets share the error of HSE06's gap. In our tests on 44 magnetic insulators of 3d metals, HSE06 missed the measured gap, mostly an edge of absorption, by 0.7 eV on average, and was usually too wide.", "Coordinates of k are in the reciprocal axes of the conventional cell.", "The remaining notes are on the crystal's structure and ground state.", "In our tests on oxides, the gap in r²SCAN with a U missed measured ones by 0.5 eV on average, and was about as often too wide as too narrow.", "r²SCAN+U can choose the wrong magnetic order, or give one to a crystal that really has none.", "With a U, an order of the d orbitals can distort a crystal far more than it really does."], "caution": "Some of these results are doubtful; see the notes after them.", "structure": {"cell": {"a": 5.342, "b": 8.825, "c": 10.396, "beta": 91.5}, "sites": [["La", "4a", 0, 0, 0], ["Mn", "4e", 0, 0.3284, 0.25], ["Te", "4e", 0, 0.6646, 0.25], ["O", "8f", 0.1253, 0.4956, 0.3534], ["O", "8f", 0.1617, 0.1962, 0.8628], ["O", "8f", 0.1936, 0.1766, 0.3478]], "relaxed_in": "r²SCAN+U (U = 1.7 eV on Mn)", "starting_structure": "a calculated one from the Open Quantum Materials Database"}, "values": {"refractive_index_at_long_wavelengths": 1.93, "electronic_permittivity": 3.74, "refractive_index_at_589_nm": 1.98, "refractive_index_at_589_nm_by_polarisation": {"at 32° from c": 1.9, "at 34° from a": 1.99, "along b": 2.05}, "birefringence_at_long_wavelengths": 0.135, "birefringence_at_589_nm": 0.155, "abbe_number": 25, "onset_of_direct_absorption_at_1_per_μm_eV": 3.01, "onset_above_band_gap_eV": 0.13, "onset_of_direct_absorption_at_10_per_μm_eV": 4.71, "direct_absorption_at_589_nm_per_μm": 0, "efficiency_of_an_ideal_solar_cell_0.5_μm_thick_by_direct_absorption_percent": 3.4}, "ground_state": {"method": "r²SCAN+U", "program": "dft", "energy_above_hull_meV_per_atom": 0, "magnetic_order": "ferromagnetic", "kind_of_order_is_decided_in_this_method": false}, "notes_on_the_results": {"notes": ["Every transition is moved up by 1.54 eV, which makes the least direct gap 2.97 eV, as in HSE06. The band gap in HSE06 is 2.89 eV, and without phonons nothing is absorbed between the two.", "The transition across r²SCAN+U's least direct gap, at the zone-boundary point k = (0, 1, 0), is weak: its Kane energy 2|p|²/m is 0.12 eV, as a mean over polarisations. No transition at that point up to 3.0 eV higher has a mean Kane energy of 1 eV.", "Some polarisation reaches 1 per μm at 2.97 eV, and at 3.23 eV all of them do, a spread of 0.26 eV. The first polarisation lies at 21° from a and the last perpendicular to the ab plane, 71° apart.", "Up to 10 eV, the mean ε₂, smoothed, has peaks of 0.54 at 3.3 eV, 1.2 at 5.0 eV, 3.0 at 6.9 eV and 3.9 at 8.6 eV.", "Sunlight (AM1.5G) offers 2.5 mA/cm² above the band gap of 2.89 eV, of which a film 500 nm thick on a mirror, with no reflection at its front, absorbs 1.4 by direct transitions. With only the radiative loss of a perfect absorber with that gap, a film's efficiency would be 3.4%. That is as uncertain as the absorption near the edge.", "The shift exceeds the gap that it corrects, so the strength of the absorption near the edge is uncertain. Where that absorption is strong, the index is uncertain too, even at long wavelengths. In a magnet one shift for all transitions is crude, and those within an ion's own shell, which colour many such crystals, are missing. If p, d or f levels of Te form a band edge, spin–orbit coupling mixes them, which can brighten a weak or forbidden transition, though not one that parity forbids, and can shrink the spread between polarisations. r²SCAN+U misplaces the f levels of La, so the transitions from or to them are unreliable.", "The remaining notes are on the crystal's structure and ground state.", "The crystal's relaxation began in space group P-31c with 18 atoms in the primitive cell, and didn't keep that symmetry.", "The magnetic order is undecided, since the lowest states are too close to rank with confidence.", "The gap depends on the order: in r²SCAN+U and on the same k-points, another state, with opposed spins and no net moment, has a gap that is 0.16 eV wider."]}, "run_times": {"this_property": ["HSE06 single point with band energies (18 atoms, 30 k-points, bands at 5 k-points, spin-polarised): 54 s on 16 vCPUs (AMD EPYC).", "r²SCAN+U single point with independent-particle optics, 2 runs (18 atoms, 180 k-points, spin-polarised): 44 s (1 k-point for the optics, 58 empty bands) and 18 min (88 empty bands) on 16 vCPUs (AMD EPYC).", "Together these used 5.3 vCPU-hours."]}}